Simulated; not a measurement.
{"formula": "SrCa2Cu2", "space_group": "Cmc2_1", "property": "one free layer's structure and bands, and the energy to peel it off the crystal", "method": {"name": "r²SCAN+rVV10", "program": "dft", "known_error": "In our tests its exfoliation energies lay within the wide scatter of measurements for three crystals and 35% under the one measurement for a fourth, and of gapless layers only graphene has been compared, whose work function it put 0.3 eV too low."}, "notes": ["The layer's values leave out spin–orbit coupling.", "The layer was relaxed with about 14 Å of vacuum between its images, keeping its symmetry, and wasn't tested for distortions or unstable vibrations. Its cell is converged to about 0.3% by its stress, with any steps made between relaxations in fixed cells.", "The space group and the ground state are the bulk crystal's, as are the sizes of the errors in the later notes, though their warnings about the method hold for the layer too."], "caution": "Some of these results are doubtful; see the notes after them.", "values": {"exfoliation_energy_meV_per_Å2": 61.9, "exfoliation_energy_meV_per_atom": 162, "layer_band_gap_eV": 0.0, "layer_states_at_fermi_level_per_eV_per_atom": 0.48, "layer_work_function_eV": 3.02, "layer_magnetic_order": "none", "layer_thickness_between_outermost_nuclei_Å": 8.54, "layer_strain_when_freed_percent": {"least": -0.5, "greatest": 0.8}, "layer_spacing_in_the_crystal_Å": 11.21, "shortest_contact_between_layers_Å": 4.06}, "structure": {"free_layer": {"layer_group_in_its_standard_setting": "pm2_1n", "cell": {"a": 4.21, "b": 6.219, "gamma": 90.0}, "columns": ["element", "x", "y", "height_Å"], "atoms": [["Sr", 0.5, 0.6151, -3.224], ["Sr", 0.0, 0.1151, 3.224], ["Ca", 0.0, 0.1157, -4.272], ["Ca", 0.0, 0.892, -0.467], ["Ca", 0.5, 0.392, 0.467], ["Ca", 0.5, 0.6157, 4.272], ["Cu", 0.5, 0.1393, -2.184], ["Cu", 0.0, 0.3323, -1.71], ["Cu", 0.5, 0.8324, 1.71], ["Cu", 0.0, 0.6393, 2.184]], "relaxed_in": "r²SCAN+rVV10"}, "bulk_crystal": {"cell": {"a": 4.23, "b": 22.42, "c": 6.172}, "sites": [["Sr", "4a", 0, 0.1026, 0], ["Ca", "4a", 0, 0.2722, 0.2288], ["Ca", "4a", 0, 0.4412, 0.9963], ["Cu", "4a", 0, 0.1556, 0.4722], ["Cu", "4a", 0, 0.3246, 0.7802]], "relaxed_in": "r²SCAN+rVV10", "starting_structure": "a calculated one from the Alexandria database"}}, "ground_state": {"method": "r²SCAN+rVV10", "program": "dft", "energy_above_hull_meV_per_atom": 22, "magnetic_order": "none"}, "notes_on_the_results": {"notes": ["The shortest contact between the crystal's layers is Ca–Ca, which may be partly a chemical bond, unlike those in the van der Waals crystals of our tests."]}, "run_times": {"this_property": ["r²SCAN+rVV10 single point, 10 runs (10 atoms): from 9 s (117 k-points, cell with vacuum) to 1.9 min (117 k-points, spin-polarised, cell with vacuum) on 16 vCPUs (AMD EPYC), summing to 7.5 min.", "r²SCAN+rVV10 relaxation in a fixed cell, 4 runs (10 atoms, 117 k-points, cell with vacuum): from 20 s (4 steps) to 35 s (3 steps) on 16 vCPUs (AMD EPYC), summing to 1.7 min.", "r²SCAN+rVV10 single point with band energies (10 atoms, 117 k-points, bands at 98 k-points, cell with vacuum): 37 s on 16 vCPUs (AMD EPYC).", "Together these used 2.6 vCPU-hours."]}}